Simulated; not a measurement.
{"material": "amorphous Mn₇₅B₂₅", "nominal_atomic_percent": {"B": 25.0, "Mn": 75.0}, "how_its_cells_were_made": "The learned potential PET-OMat-S 1.0 cooled 4 melts of about 100 atoms (starting temperature 2200 to 2300 K) at 59 to 63 K/ps, with its pressure corrected to DFT's, to 45% of their starting temperature, and then to 300 K in a few ps. VASP, in r²SCAN at one k-point, with collinear spin from a ferromagnetic start, then relaxed each glass's atoms and volume at 0 K. So fast a quench leaves more disorder than a real glass has, and the composition may really crystallise or unmix.", "cell": "Number 2 of 2. One cell's values scatter about the glass's.", "atoms_in_the_cell": {"B": 25, "Mn": 75}, "structure": {"method": "A learned potential's quench, relaxed in r²SCAN by VASP.", "cubic_cell_side_angstrom": 10.563, "positions_angstrom": {"B": [[1.35, 9.8, 6.96], [1.03, 4.26, 7.85], [3.05, 1.73, 1.61], [4.57, 7.3, 8.44], [6.4, 8.46, 5.83], [3.96, 5.06, 5.88], [4.44, 3.67, 8.74], [5.62, 3.5, 10.18], [3.39, 7.86, 4.39], [6.25, 2.04, 6.12], [2.83, 2.38, 4.65], [6.33, 4.94, 3.49], [6.02, 8.78, 1.57], [0.51, 5.23, 1.53], [0.7, 8.18, 6.64], [5.13, 0.78, 6.75], [3.16, 9.16, 3.25], [4.0, 3.68, 4.76], [8.94, 10.29, 1.66], [8.01, 6.25, 0.7], [7.55, 9.3, 6.9], [9.18, 1.69, 8.23], [10.22, 9.46, 0.64], [5.23, 3.61, 3.41], [9.71, 2.54, 0.77]], "Mn": [[3.23, 3.35, 2.86], [7.07, 5.04, 9.69], [8.26, 8.42, 1.02], [6.91, 10.41, 2.75], [9.46, 4.63, 0.36], [5.47, 2.14, 1.56], [7.21, 2.43, 3.8], [10.3, 7.1, 4.73], [4.86, 1.56, 4.31], [2.44, 2.69, 8.41], [6.52, 3.27, 7.93], [2.15, 3.87, 5.93], [4.36, 10.31, 1.83], [1.88, 9.29, 1.28], [2.49, 0.87, 10.39], [5.42, 9.37, 7.56], [8.27, 9.11, 8.97], [2.63, 5.5, 1.47], [8.41, 2.59, 6.19], [6.64, 6.52, 5.0], [1.04, 4.91, 3.58], [0.2, 0.87, 1.73], [3.27, 0.19, 7.89], [1.21, 3.22, 1.39], [4.55, 7.23, 6.15], [2.11, 6.56, 5.57], [4.2, 5.82, 3.82], [5.4, 5.31, 7.55], [4.43, 5.62, 9.96], [0.58, 6.39, 7.82], [0.22, 2.45, 6.92], [6.8, 7.33, 7.78], [8.97, 6.65, 9.32], [6.76, 0.04, 5.4], [1.29, 9.26, 4.83], [7.38, 4.22, 1.7], [0.64, 2.46, 4.36], [4.27, 9.31, 9.9], [3.47, 3.32, 0.18], [9.26, 0.6, 3.99], [5.04, 4.85, 1.59], [9.32, 0.55, 10.12], [4.13, 7.63, 1.7], [8.31, 4.76, 4.39], [9.28, 6.23, 2.48], [6.65, 6.8, 2.37], [5.99, 4.05, 5.42], [2.71, 8.22, 7.55], [7.7, 2.56, 10.05], [0.77, 0.66, 8.39], [8.1, 1.61, 1.67], [5.4, 8.53, 3.85], [10.26, 8.92, 2.72], [3.83, 9.83, 5.43], [6.71, 10.44, 0.12], [0.44, 8.8, 9.04], [7.84, 5.3, 6.93], [7.25, 0.76, 7.94], [9.37, 4.05, 8.39], [1.77, 7.37, 3.04], [10.33, 4.69, 5.93], [1.32, 4.99, 9.91], [4.26, 2.72, 6.75], [9.06, 7.72, 6.84], [6.26, 7.53, 10.26], [9.61, 10.36, 6.67], [2.37, 0.67, 3.34], [4.94, 1.53, 9.28], [2.55, 7.33, 10.0], [0.27, 7.25, 0.71], [9.6, 3.35, 2.71], [8.08, 8.55, 4.27], [3.02, 5.31, 7.83], [1.96, 1.07, 6.03], [0.28, 2.64, 9.63]]}}, "density": {"method": "The volume that VASP's r²SCAN gave after the learned potential's quench.", "known_error": "Against 31 measured amorphous metals it was 3% high on average, and its root-mean-square error in a change was 9%.", "g_per_cm3": 6.19}}